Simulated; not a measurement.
{"formula": "RhPt4In", "space_group": "C2/m", "property": "orbital make-up of the electronic states", "method": {"name": "r²SCAN, with Löwdin's projections of the states", "program": "our DFT code", "known_error": "In our tests on 61 crystals, our DFT code and VASP agreed within 0.05 eV on a centre and 1 point on a share nine times in ten, but another choice of orbitals often changes a share by 10 to 60% of itself, and typically moves a centre by 0.1 eV, or by 0.3 for an early metal's d and 0.7 for a metal's p."}, "notes": ["Our DFT code projects the states on free atoms' orbitals, made orthogonal by Löwdin's method, and our own script averages over energy, so counts and shares are approximate.", "A shell's centre is the mean energy of the middle 80% of its filled states, over all its element's atoms, and its marks are the means around their 10% and 90% points. Its count includes its share of the bonds, so a formally empty shell has one too.", "Energies are from the Fermi level, and states are counted down to −12 eV, or −17 for In 5s and In 5p. A shell may have gaps between its marks, so its centre is a mean and needn't be a level. Weight in a distant band can pull a mark far out, and the centre too.", "Densities of states are of both spins, and are converged to about 5%, except beside narrow peaks and in dips. Those at the Fermi level are averaged over about 0.1 eV, so beside a steep edge they take in its tail.", "The rest of the states lies in shells that aren't named, such as most elements' outer s, or in no orbital, as between the atoms. Most metals' empty p shells aren't projected on, so their neighbours' counts and shares take in part of that weight.", "These states are calculated without spin–orbit coupling, which would split In 5p and Pt 5d."], "values": {"filled_shells": {"Rh 4d": {"electrons_per_atom": 8.3, "centre_eV": -2.41, "lower_mark_eV": -5.3, "upper_mark_eV": -0.5}, "Pt 5d": {"electrons_per_atom": 9.0, "centre_eV": -3.28, "lower_mark_eV": -5.7, "upper_mark_eV": -0.8}, "In 5s": {"electrons_per_atom": 1.1, "centre_eV": -7.1, "lower_mark_eV": -9.2, "upper_mark_eV": -2.5}, "In 5p": {"electrons_per_atom": 2.2, "centre_eV": -4.52, "lower_mark_eV": -7.4, "upper_mark_eV": -1.5}}, "states_at_the_fermi_level_per_eV_per_atom": 1.06, "mean_states_per_eV_per_atom_in_ranges_from_the_fermi_level": {"−1.5 to 0 eV": 1.23, "−0.3 to 0 eV": 1.0, "0 to 0.3 eV": 0.91, "0 to 1.5 eV": 0.48}, "shares_at_the_fermi_level_percent": {"Pt 5d": 62, "Rh 4d": 29, "In 5p": 2, "In 5s": 2, "the rest": 5}, "states_at_the_fermi_level_per_eV_per_atom_of_its_element": {"Rh 4d": 1.84, "Pt 5d": 0.99, "In 5s": 0.099, "In 5p": 0.13}}, "structure": {"cell": {"a": 8.814, "b": 3.996, "c": 5.585, "beta": 107.23}, "sites": [["Rh", "2a", 0, 0, 0], ["Pt", "4i", 0.3328, 0, 0.1605], ["Pt", "4i", 0.3336, 0, 0.6723], ["In", "2c", 0, 0, 0.5]], "relaxed_in": "r²SCAN", "starting_structure": "a calculated one from the Alexandria database"}, "ground_state": {"method": "r²SCAN", "program": "our DFT code", "energy_above_hull_meV_per_atom": 54, "magnetic_order": "none"}, "notes_on_the_results": {"notes": ["Within 1.5 eV of the Fermi level the density of states, per eV and atom and averaged over about 0.1 eV, is highest (1.50) at −0.90 eV. Within 1.5 eV of the Fermi level it is lowest (0.26) at the upper end of that range."]}, "run_times": {"this_property": ["Our DFT code, r²SCAN single point with density of states (6 atoms, 700 k-points, 3,888-point k-mesh for the density of states): 20 s on 16 vCPUs (AMD EPYC)."]}}